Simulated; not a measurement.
{"formula": "Mn5Rh6Ge", "space_group": "Immm", "property": "Bader charges", "method": {"name": "r²SCAN, with Bader's analysis of the density", "program": "our DFT code", "known_error": "In our tests on over 100 crystals, our DFT code's and VASP's mean charges of an element differed by 0.01 e in the median, and by about 0.3 e at most, in perchlorates, where our DFT code's match a calculation with all the electrons."}, "notes": ["Sites are numbered by element in the order of the structure's list, and are given only where an element's atoms differ by 0.05 e or more.", "A Bader charge is not an oxidation state: in a salt it's usually smaller, and in an alloy it also counts how the atoms share the space.", "Our own script averages the atoms' charges, and gives any maximum of the density on a bond between two like atoms of a non-metal or metalloid to those atoms.", "Electrons between the atoms, as in an electride, count as an atom's unless the density has a maximum there.", "The remaining notes are on the crystal's structure and ground state.", "A non-collinear magnetic order, of which none was calculated, may be lower.", "r²SCAN can give a metal moments that are too large, or that the real one lacks, and can choose the wrong order.", "r²SCAN's large moments on Mn made several metals' volumes over 5% too large in our tests."], "caution": "The crystal's structure or ground state is in some doubt; see the notes after the results.", "structure": {"cell": {"a": 4.242, "b": 6.172, "c": 12.771}, "sites": [["Mn", "2a", 0, 0, 0], ["Mn", "4i", 0, 0, 0.3266], ["Mn", "4j", 0.5, 0, 0.1638], ["Rh", "4h", 0, 0.236, 0.5], ["Rh", "8l", 0, 0.2559, 0.1633], ["Ge", "2d", 0.5, 0, 0.5]], "relaxed_in": "r²SCAN", "starting_structure": "a calculated one from the Alexandria database"}, "values": {"mean_charges_e": {"Mn": 0.83, "Rh": -0.75, "Ge": 0.37}, "charges_of_unlike_sites_e": {"Rh1": -0.71, "Rh2": -0.78}, "mean_basin_volumes_Å3": {"Mn": 10.4, "Rh": 17.1, "Ge": 12.5}}, "ground_state": {"method": "r²SCAN", "program": "our DFT code", "energy_above_hull_meV_per_atom": 0, "magnetic_order": "antiferromagnetic"}, "notes_on_the_results": {"notes": ["The remaining notes are on the crystal's structure and ground state.", "In its magnetic order, a distortion shifts atoms by up to 0.02 Å, which is averaged out in the structure that is given."]}, "run_times": {"this_property": ["Our DFT code, r²SCAN single point with Bader charges (24 atoms, 270 k-points, spin-polarised): 2.5 min on 16 vCPUs (AMD EPYC)."]}}